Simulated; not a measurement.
{"formula": "Rb3AlSe3", "space_group": "C2/m", "property": "band gap", "method": {"name": "HSE06, without phonons or spin–orbit coupling, but for the values that name the coupling", "program": "dft", "known_error": "In our tests on 150 semiconductors to which it gave 1 to 4 eV, HSE06 missed the measured gap by 0.3 eV on average, and was up to about 1 eV too narrow in ionic ones."}, "notes": ["Coordinates of k are in the reciprocal axes of the conventional cell."], "values": {"band_gap_eV": 3.26, "gap_type": "indirect", "valence_top_at": "zone-boundary point k = (0, 1, 0)", "conduction_bottom_at": "Γ", "least_direct_gap_eV": 3.32, "least_direct_gap_at": "Γ", "band_gap_with_spin_orbit_eV": 3.23}, "structure": {"cell": {"a": 9.072, "b": 13.533, "c": 8.076, "beta": 103.08}, "sites": [["Rb", "4g", 0, 0.1768, 0], ["Rb", "4h", 0, 0.2552, 0.5], ["Rb", "4i", 0.3897, 0, 0.1465], ["Al", "4i", 0.1629, 0, 0.6492], ["Se", "4i", 0.1049, 0, 0.3373], ["Se", "8j", 0.2113, 0.3567, 0.2256]], "relaxed_in": "r²SCAN+rVV10", "starting_structure": "a calculated one, made by putting other elements into a structure from the Materials Project or the Crystallography Open Database and relaxing it with the learned potential PET-OMat"}, "ground_state": {"method": "r²SCAN+rVV10", "program": "dft", "energy_above_hull_meV_per_atom": 0, "band_gap_eV": 2.74, "magnetic_order": "none"}, "notes_on_the_results": {"notes": ["The gap with spin–orbit coupling is HSE06's, less the 0.03 eV that the coupling takes from the gap in r²SCAN on this structure."]}, "run_times": {"this_property": ["HSE06 single point with band energies (14 atoms, 3×3×3 k-mesh, bands at 5 k-points): 24 s on 16 vCPUs (AMD EPYC).", "r²SCAN single point (14 atoms, 3×3×3 k-mesh): 8 s on 4 vCPUs (AMD EPYC).", "r²SCAN single point (14 atoms, 96 k-points): 12 s on 16 vCPUs (Intel Xeon).", "r²SCAN single point with band energies (14 atoms, 3×3×3 k-mesh, bands at 75 k-points): 14 s on 16 vCPUs (Intel Xeon).", "r²SCAN single point with band energies (14 atoms, 3×3×3 k-mesh, bands at 20 k-points): 10 s on 4 vCPUs (AMD EPYC).", "r²SCAN+SOC single point with band energies (14 atoms, 3×3×3 k-mesh, with a search for the band edges over many further k-points): 19 s on 16 vCPUs (Intel Xeon).", "Together these used 20 vCPU-minutes.", "Of these, the runs added for a study of the band edges with spin–orbit coupling (methods run: r²SCAN, r²SCAN+SOC) used 13 vCPU-minutes.", "A calculation may also rest on runs that weren't added for it."]}}